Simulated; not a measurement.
{"formula": "Na2TlPSe4", "space_group": "P-42_1c", "property": "orbital make-up of the electronic states", "method": {"name": "r²SCAN+rVV10, with Löwdin's projections of the states", "program": "our DFT code", "known_error": "In our tests on 61 crystals, our DFT code and VASP agreed within 0.05 eV on a centre and 1 point on a share nine times in ten, but another choice of orbitals often changes a share by 10 to 60% of itself, and typically moves a centre by 0.1 eV, or by 0.3 for an early metal's d and 0.7 for a metal's p."}, "notes": ["Our DFT code projects the states on free atoms' orbitals, made orthogonal by Löwdin's method, and our own script averages over energy, so counts and shares are approximate.", "A shell's centre is the mean energy of the middle 80% of its filled states, over all its element's atoms, and its marks are the means around their 10% and 90% points. Its count includes its share of the bonds, so a formally empty shell has one too.", "Energies are from the valence-band top, and states are counted down to −17 eV. A shell may have gaps between its marks, so its centre is a mean and needn't be a level. Weight in a distant band can pull a mark far out, and the centre too.", "The shares of the highest filled and the lowest empty state are means over any states that are degenerate with them. Those within 0.3 eV can differ, since a flatter band nearby can outweigh that state.", "The rest of the states lies in shells that aren't named, such as most elements' outer s, or in no orbital, as between the atoms. At the lowest empty state it is so large that the named shells are a poor description. Most metals' empty p shells aren't projected on, so their neighbours' counts and shares take in part of that weight.", "These states are calculated without spin–orbit coupling, which would split Se 4p and Tl 6p.", "The remaining notes are on the crystal's structure and ground state.", "The gap in r²SCAN+rVV10 is typically 20 to 30% too narrow, by our tests."], "values": {"filled_shells": {"Tl 6s": {"electrons_per_atom": 1.9, "centre_eV": -4.25, "lower_mark_eV": -5.6, "upper_mark_eV": -0.6}, "Tl 6p": {"electrons_per_atom": 1.1, "centre_eV": null, "lower_mark_eV": null, "upper_mark_eV": -1.0}, "P 3p": {"electrons_per_atom": 2.9, "centre_eV": null, "lower_mark_eV": null, "upper_mark_eV": -4.0}, "Se 4p": {"electrons_per_atom": 4.6, "centre_eV": -2.01, "lower_mark_eV": -5.3, "upper_mark_eV": -0.5}}, "shares_within_0.3_eV_of_the_valence_band_top_percent": {"Se 4p": 90, "Tl 6s": 7, "Tl 6p": 1, "the rest": 2}, "shares_within_0.3_eV_of_the_conduction_band_bottom_percent": {"Se 4p": 53, "Tl 6p": 10, "P 3p": 1, "the rest": 36}, "shares_of_the_highest_filled_state_percent": {"Se 4p": 88, "Tl 6s": 11, "the rest": 1}, "shares_of_the_lowest_empty_state_percent": {"Se 4p": 55, "Tl 6p": 2, "Tl 6s": 2, "the rest": 40}}, "structure": {"cell": {"a": 7.132, "c": 7.992}, "sites": [["Na", "4d", 0, 0.5, 0.0946], ["Tl", "2a", 0, 0, 0], ["P", "2b", 0, 0, 0.5], ["Se", "8e", 0.156, 0.2076, 0.3466]], "relaxed_in": "r²SCAN+rVV10", "starting_structure": "a calculated one, made by putting other elements into a structure from the Materials Project or the Crystallography Open Database and relaxing it with the learned potential PET-OMat"}, "ground_state": {"method": "r²SCAN+rVV10", "program": "our DFT code", "energy_above_hull_meV_per_atom": 0, "magnetic_order": "none"}, "notes_on_the_results": {"notes": ["Part of Tl 6p lies far down, among the s bands, which pull its lower mark down to −12.9 eV, and can pull its centre too, which comes out at −3.62 eV, so neither is given as a value.", "Part of P 3p lies far down, among the s bands, which pull its lower mark down to −12.7 eV, and can pull its centre too, which comes out at −6.41 eV, so neither is given as a value."]}, "run_times": {"this_property": ["Our DFT code, r²SCAN+rVV10 single point with density of states (16 atoms, 4×4×4 k-mesh, 448-point k-mesh for the density of states): 25 s on 16 vCPUs (AMD EPYC)."]}}